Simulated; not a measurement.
{"formula": "Co2Ni", "space_group": "P-3m1", "property": "phonon-limited electrical resistivity", "method": {"name": "Harmonic phonons and their coupling to each spin's electrons by linear response in PBEsol, without spin–orbit coupling, and then the Boltzmann equation with the spins held in the ground state's order, whose result our own script scales to the converged plasma energies", "program": "dft", "known_error": "It leaves out magnons and disorder of the spins, and in our tests it gave 0.24 to 0.79 times the measured resistivities of seven magnets that are ordered at 300 K, and Fe's current a polarisation of 21%, against 77% measured in a film (arXiv:2412.20531)."}, "notes": ["Its metals are perfectly ordered here, and a real alloy of them may not be. The resistivity is the ordered model's. Scattering by disorder is left out, and can far outweigh the phonons', so the disordered alloy's may be many times higher.", "The mesh of phonons stands for a supercell 12 Å wide.", "The resistivity that is given without an axis is the inverse of the conductivity's mean over directions, any mean free path is a mean too, and each plasma energy a root mean square.", "The current is shared between the spins by Ziman's formula, as if only phonons scattered, and no collision flipped a spin.", "Magnons and disorder of the spins are left out. They add to the resistivity and mix the two spins' currents, the more so the nearer the ordering temperature is, which isn't calculated here.", "A magnet's phonons are interpolated plainly, with no correction from the mesh for the Fermi surface, which can put λ a fifth or more off.", "These numbers are for spins that are held in order, which can itself make directions differ. If the real crystal orders only below 300 K, or not at all, then at 300 K its current isn't polarised, and any disordered moments may scatter more than the phonons do.", "It's in PBEsol since we don't run r²SCAN's linear response on magnets.", "The remaining notes are on the crystal's structure and ground state.", "r²SCAN puts the magnetic metals Cr, Fe and Co too low in energy beside many of their compounds, so one that has been made can seem unstable, most of all where that element is among its competing phases.", "r²SCAN can give a metal moments that are too large, or that the real one lacks, and can choose the wrong order."], "caution": "Some of these results are doubtful; see the notes after them.", "structure": {"cell": {"a": 2.462, "c": 6.068}, "sites": [["Co", "2d", "1/3", "2/3", 0.3356], ["Ni", "1a", 0, 0, 0]], "relaxed_in": "r²SCAN", "starting_structure": "a calculated one from the Alexandria database"}, "values": {"resistivity_300K_microohm_cm": 2.0, "resistivity_by_axis_300K_microohm_cm": {"a": 1.9, "c": 2.0}, "current_weighted_mean_free_path_300K_nm": 69, "currents_spin_polarisation_towards_the_majority_percent": 88, "largest_size_of_that_polarisation_along_any_direction_percent": 93, "carriers_by_spin": {"majority": {"plasma_energy_eV": 5.3, "states_at_fermi_level_per_eV_per_atom": 0.16, "electron_phonon_coupling_lambda": 0.061, "transport_electron_phonon_coupling": 0.058}, "minority": {"plasma_energy_eV": 3.8, "states_at_fermi_level_per_eV_per_atom": 0.69, "electron_phonon_coupling_lambda": 0.42, "transport_electron_phonon_coupling": 0.47}}}, "ground_state": {"method": "r²SCAN", "program": "dft", "energy_above_hull_meV_per_atom": 39, "magnetic_order": "ferromagnetic"}, "notes_on_the_results": {"notes": ["The values aren't for the structure given, but for the one to which it relaxes again in PBEsol, where its volume is 2.1% smaller. The moments within its atoms' spheres are 13% below the ground state's, and its net moment is 3.87 μB per formula unit, against the ground state's 4.30.", "Any mean free path isn't scaled to the converged plasma energies, and its convergence wasn't checked. With an eighth of the points on the mesh for the Fermi surface, the resistivity differs by up to 4%. For any spin that carries much of the current, the full mesh's density of states is within 3% of the converged one. The phonons' own mesh wasn't refined. At q = (0.5, 0, 0) and q = (0.5, 0, 0.5) in the reciprocal axes of the cell that is given, where a distortion would double the primitive cell, the phonons are merely interpolated, so an instability there could be missed.", "The remaining notes are on the crystal's structure and ground state.", "Another structure of this formula, one from Alexandria in space group Cmcm, lies 24 meV per atom below the crystal."]}, "run_times": {"this_property": ["PBEsol single point (3 atoms, 243 k-points, spin-polarised): 6 s on 4 vCPUs (Intel Xeon).", "PBEsol relaxation (3 atoms, 1,125 k-points, spin-polarised, 7 steps): 10 s on 4 vCPUs (Intel Xeon).", "PBEsol relaxation (3 atoms, 6,561 k-points, spin-polarised, 6 steps): 16 s on 16 vCPUs (Intel Xeon).", "PBEsol DFPT electron–phonon coupling with its ground state and Boltzmann resistivity (3 atoms, 1,350 k-points, 50-point q-mesh, 25,600-point fine k- and q-mesh, spin-polarised): 24 min on 60 vCPUs (Intel Xeon).", "Together these used 24 vCPU-hours."]}}